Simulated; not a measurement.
{"formula": "NiRh4", "space_group": "I4/m", "property": "relaxed structure and formation energy", "method": {"name": "r²SCAN", "program": "dft", "known_error": "On magnetic metals in our tests, it missed measured formation enthalpies by 0.08 eV per atom and volumes by 2% on average. Its competing phases and elements may have used any of our builds. Put on one zero, their energies agreed within 0.13 meV per atom in nine of ten, but about one magnetic run in fifty ended in another state."}, "notes": ["A learned potential took the relaxation's first steps, and DFT finished it. No distortion of lower symmetry was looked for, except any that an order of spins or orbitals brings, so the crystal may be unstable against one.", "The hull is built from a list of measured and predicted phases of these elements, in the same method. Most of those were relaxed by a learned potential and then loosely by DFT, which in a few left the potential's cell as it was.", "In our tests the cohesive energies of 22 transition metals missed by 0.4 eV per atom on average, and a compound carries its elements' errors in proportion.", "The states at the Fermi level are averaged over about 0.1 eV.", "The formation energy is relative to ferromagnetic fcc Ni and fcc Rh.", "Our list of phases has no other structure of this formula, so none was compared.", "r²SCAN can give a metal moments that are too large, or that the real one lacks, and can choose the wrong order."], "values": {"formation_energy_eV_per_atom": 0.025, "energy_above_hull_meV_per_atom": 26, "cohesive_energy_eV_per_atom": 5.26, "band_gap_eV": 0.0, "states_at_fermi_level_per_eV_per_atom": 1.28, "unenhanced_sommerfeld_coefficient_mJ_per_K2_per_mol_of_atoms": 3.02, "density_g_per_cm3": 11.83, "volume_Å3_per_atom": 13.2, "magnetic_order": "ferromagnetic", "kind_of_order_is_decided_in_this_method": true, "net_moment_μB_per_formula_unit": 1.75, "dimensions_of_bonding": 3, "is_polar": false, "nearest_neighbours_Å": {"Rh–Rh": 2.63, "Ni–Rh": 2.64}, "neighbours": {"Ni": "12 Rh (8 at 2.64 and 4 at 2.65 Å) [cuboctahedron]", "Rh": "9 Rh at 2.63 to 2.69 Å and 3 Ni (2 at 2.64 and 1 at 2.65 Å) [cuboctahedron]"}, "shortest_distances_of_other_pairs_Å": {"Ni–Ni": 3.74}, "lowest_mixture_of_other_formulas": [{"formula": "Rh", "share_of_atoms": 0.75}, {"formula": "Ni4Rh", "space_group": "I4/m", "share_of_atoms": 0.25, "formation_energy_eV_per_atom": -0.002, "structure_is_from": "Alexandria"}], "energy_above_that_mixture_meV_per_atom": 26}, "structure": {"cell": {"a": 5.938, "c": 3.744}, "sites": [["Ni", "2a", 0, 0, 0], ["Rh", "8h", 0.2023, 0.3984, 0]], "relaxed_in": "r²SCAN", "before_relaxation": {"source": "a calculated one from the Alexandria database", "space_group": "I4/m", "cell": {"a": 6.001, "c": 3.788}, "sites": [["Ni", "2a", 0, 0, 0], ["Rh", "8h", 0.2021, 0.3984, 0]]}}, "notes_on_the_results": {"notes": ["The relaxed crystal is itself among the listed phases, one from Alexandria."]}, "run_times": {"relaxation_and_ground_state": ["The learned potential PET-OMat, first guess at the structure, which DFT may not use (5 atoms): 11 s on 4 vCPUs (AMD EPYC).", "r²SCAN single point, 9 runs: from 7 s (5 atoms, 500 k-points, light settings) to 28 s (5 atoms, 1,296 k-points, spin-polarised) on 4 vCPUs, summing to 2.5 min.", "r²SCAN single point, 8 runs (spin-polarised): from 11 s (10 atoms, 324 k-points, light settings) to 3.4 min (20 atoms, 540 k-points) on 16 vCPUs, summing to 7.0 min.", "r²SCAN relaxation, 3 runs (spin-polarised): from 11 s (5 atoms, 640 k-points, 5 steps) to 37 s (10 atoms, 1,080 k-points, 4 steps) on 16 vCPUs (AMD EPYC), summing to 83 s.", "r²SCAN single point with band energies (5 atoms, 2,160 k-points, bands at 414 k-points, spin-polarised): 23 s on 16 vCPUs (AMD EPYC).", "Together these used 2.5 vCPU-hours."]}}